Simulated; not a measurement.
{"formula": "SrLa2Cr2O7", "space_group": "I4/mmm", "property": "infrared spectrum", "method": {"name": "r²SCAN+U (U = 1 eV on Cr), from the harmonic vibrations at Γ and the Born charges, with those charges from Berry phases, and with the electronic permittivity in HSE06", "program": "dft", "known_error": "In our tests of r²SCAN on 200 measured infrared and Raman lines of 41 crystals, half of the frequencies were within 1.6% and nine in ten within 7%, soft ones worst, but no intensity was compared with a measurement; none of those tests was on a magnet."}, "notes": ["In our tests HSE06's electronic permittivity was 5% below the measured one in MnO, and 7 to 25% below PBEsol+U's in four oxides.", "By symmetry, the optical modes are 4A1g + B1g + 5Eg, seen in Raman spectra alone; 5A2u + 6Eu, seen in infrared spectra alone; and B2u, seen in neither.", "Only a few kinds of bond are examined in naming a mode's motion, so it may also stretch others.", "The magnetic order has less symmetry than the atoms, and the modes are averaged over its domains, so any splitting that it causes is left out.", "The lines are at their harmonic, transverse frequencies. Stability away from Γ wasn't calculated. Intensities are areas, averaged over directions and for a mole of the formula as it's written. A relative one has the largest as 100, and is null where symmetry forbids the line. Brackets give the direction of the field that is absorbed. Only the main shares of the kinetic energy are given.", "The remaining notes are on the crystal's structure and ground state.", "In our tests on oxides, the gap in r²SCAN with a U missed measured ones by 0.5 eV on average, and was about as often too wide as too narrow.", "r²SCAN+U can choose the wrong magnetic order, or give one to a crystal that really has none."], "caution": "Some of these results are doubtful; see the notes after them.", "values": {"infrared_active_lines": 11, "strongest_line_cm-1": 607, "its_intensity_km_per_mol": 3106, "total_intensity_km_per_mol": 11579, "highest_polar_longitudinal_frequency_cm-1": 765, "lines": [{"frequency_cm-1": 84, "symmetry": "Eu (⊥ c)", "relative_intensity": 0, "raman_active": false, "kinetic_energy": "Sr 77%, La 22%"}, {"frequency_cm-1": 84, "symmetry": "Eg", "relative_intensity": null, "raman_active": true, "kinetic_energy": "La 85%"}, {"frequency_cm-1": 150, "symmetry": "Eu (⊥ c)", "relative_intensity": 62, "raman_active": false, "kinetic_energy": "O 46%, La 26%, Cr 20%"}, {"frequency_cm-1": 153, "symmetry": "A2u (∥ c)", "relative_intensity": 13, "raman_active": false, "kinetic_energy": "Sr 80%"}, {"frequency_cm-1": 168, "symmetry": "Eg", "relative_intensity": null, "raman_active": true, "kinetic_energy": "O 55%, Cr 35%"}, {"frequency_cm-1": 179, "symmetry": "A1g", "relative_intensity": null, "raman_active": true, "kinetic_energy": "La 81%"}, {"frequency_cm-1": 205, "symmetry": "A2u (∥ c)", "relative_intensity": 2, "raman_active": false, "kinetic_energy": "Cr 44%, La 42%"}, {"frequency_cm-1": 228, "symmetry": "Eu (⊥ c)", "relative_intensity": 2, "raman_active": false, "kinetic_energy": "O 92%"}, {"frequency_cm-1": 270, "symmetry": "A1g", "relative_intensity": null, "raman_active": true, "kinetic_energy": "Cr 70%, O 15%"}, {"frequency_cm-1": 281, "symmetry": "Eu (⊥ c)", "relative_intensity": 0, "raman_active": false, "kinetic_energy": "O 86%"}, {"frequency_cm-1": 286, "symmetry": "Eg", "relative_intensity": null, "raman_active": true, "kinetic_energy": "O 80%"}, {"frequency_cm-1": 312, "symmetry": "B2u", "relative_intensity": null, "raman_active": false, "kinetic_energy": "O 100%"}, {"frequency_cm-1": 320, "symmetry": "B1g", "relative_intensity": null, "raman_active": true, "kinetic_energy": "O 100%"}, {"frequency_cm-1": 353, "symmetry": "A2u (∥ c)", "relative_intensity": 89, "raman_active": false, "kinetic_energy": "O 64%, Cr 27%", "motion": "stretches Cr–O"}, {"frequency_cm-1": 378, "symmetry": "Eg", "relative_intensity": null, "raman_active": true, "kinetic_energy": "O 72%, Cr 28%"}, {"frequency_cm-1": 380, "symmetry": "Eu (⊥ c)", "relative_intensity": 76, "raman_active": false, "kinetic_energy": "O 69%, Cr 30%"}, {"frequency_cm-1": 448, "symmetry": "A1g", "relative_intensity": null, "raman_active": true, "kinetic_energy": "O 99%", "motion": "stretches Cr–O"}, {"frequency_cm-1": 499, "symmetry": "A2u (∥ c)", "relative_intensity": 15, "raman_active": false, "kinetic_energy": "O 98%"}, {"frequency_cm-1": 505, "symmetry": "A1g", "relative_intensity": null, "raman_active": true, "kinetic_energy": "O 73%, Cr 23%"}, {"frequency_cm-1": 607, "symmetry": "Eg", "relative_intensity": null, "raman_active": true, "kinetic_energy": "O 85%", "motion": "stretches Cr–O"}, {"frequency_cm-1": 607, "symmetry": "Eu (⊥ c)", "relative_intensity": 100, "raman_active": false, "kinetic_energy": "O 86%", "motion": "stretches Cr–O"}, {"frequency_cm-1": 716, "symmetry": "A2u (∥ c)", "relative_intensity": 14, "raman_active": false, "kinetic_energy": "O 93%", "motion": "stretches Cr–O"}]}, "structure": {"cell": {"a": 3.894, "c": 20.166}, "sites": [["Sr", "2a", 0, 0, 0], ["La", "4e", 0, 0, 0.1798], ["Cr", "4e", 0, 0, 0.4041], ["O", "2b", 0, 0, 0.5], ["O", "4e", 0, 0, 0.2984], ["O", "8g", 0, 0.5, 0.1019]], "relaxed_in": "r²SCAN+U (U = 1 eV on Cr)", "starting_structure": "a guess, made by putting other elements into a known structure and scaling its cell"}, "ground_state": {"method": "r²SCAN+U", "program": "dft", "energy_above_hull_meV_per_atom": 18, "magnetic_order": "antiferromagnetic"}, "notes_on_the_results": {"notes": ["The second strongest line, at 353 cm⁻¹, is 89% as strong as the strongest, so a small error could make them change places.", "The Born charges, as means over directions and each element's atoms, are 2.72 for Sr, 4.07 for La, 3.52 for Cr and −2.56 for O. A line's dipole needn't follow from the mean Born charges, since their principal values run from −4.23 to −1.63 for O."]}, "run_times": {"this_property": ["r²SCAN+U finite-difference Γ-point phonons with their ground state (24 atoms, 48 k-points, spin-polarised): 12 min on 16 vCPUs (Intel Xeon).", "r²SCAN+U single point with Berry-phase polarisation, 17 runs (24 atoms, 6×6×6 k-mesh, spin-polarised): 34 s to 5.5 min each on 16 vCPUs (Intel Xeon), summing to 37 min.", "HSE06 single point (24 atoms, 20 k-points, spin-polarised): 1.7 min on 16 vCPUs (Intel Xeon).", "HSE06 DFPT permittivity and Born charges with their ground state (24 atoms, 20 k-points, further k-points of its own for the field's response, spin-polarised): 6.5 min on 32 vCPUs (Intel Xeon).", "Together these used 17 vCPU-hours."]}}